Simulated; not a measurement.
{"material": "amorphous HfAl₂O₅", "defect": "H in place of O", "method": "These results are calculated by density functional theory, in the hybrid HSE06 unless a key names another functional. The film is modelled by 6 periodic cells, with no surface, which were chosen from 8 for a low energy and a wide gap. First the learned potential PET-MAD-S 1.6 quenched them from the melt at about 70 K/ps, with springs to keep hot anions from pairing. r²SCAN then aged each by keeping whichever of over 100 local disturbances lowered it, and r²SCAN+rVV10 relaxed it to zero stress. Plain r²SCAN then relaxed its atoms once more. Each site is a random O atom of a cell. The film only relaxes about the defect, and isn't melted or annealed with it, so an impurity that was there during growth may be bonded otherwise. Our plane-wave PAW DFT code relaxed each charge at fixed volume and spin, first in r²SCAN (500 eV) from distorted starts and from the neighbouring charges' structures, and then in HSE06 (450 eV) from the best of those, at the k-point (¼, ¼, ¼), with Γ too for the band edges. Spin–orbit coupling and zero-point motion are left out. Charged cells have Kumagai and Oba's correction, and vertical levels that of Gake et al., both in our own code, with the film's dielectric constants from perturbation theory in r²SCAN, at Γ in one to three of its cells.", "known_error": "In our tests, mostly on vacancies, H and main-group guests in oxides and nitrides, a site's thermodynamic level in HSE06 moved by 0.05 eV in VASP at the same structures (root mean square), by 0.2 in a cell four times as large, and by 0.2 with 60% more starts, which moved a mean of six sites by 0.1. Most hardly moved, and a few by 1 eV or more. Those starts moved HSE06's vertical levels by 0.4 eV, and formation energies in both HSE06 and r²SCAN by 0.2, apart from two sites in Si₃N₄. Where we compared them, HSE06's gaps of such cells lay from about 1.5 eV under measured ones (SiO₂ and AlN) to about 1 over (Nb₂O₅), so whether a level near an edge is in a real film's gap isn't settled.", "check_against_measurements": "In HSE06, eleven vertical levels in amorphous oxides were 0.9 eV from measured absorption, photoemission and detrapping energies (root mean square), which misses our bar of 0.6, though an absorption also has the attraction that these leave out. The error in a change was 1.2 eV, against 2.1 for predicting none. HSE06's thermodynamic levels in two silicate glasses failed against redox potentials in melts: under 80% of pairs were in order, and changes were worse than predicting none. A melt compensates each charge and these cells don't, and the errors follow the defect's charge, by about 1 eV for each unit.", "definitions": "A level is the Fermi level at which two relaxed charges are equal in energy, whatever barrier lies between them. A vertical level keeps the atoms of its first charge, and has no attraction between electron and hole. Each method's edges are its own highest filled and lowest empty levels of the same cell with nothing added. They can be tail states, and they and the film's own traps can lie on the miscoordinated atoms that a fast quench leaves. U is the level at which a charge gains an electron less that at which it loses one. It is given only at sites where every carrier is on or beside the defect, so its mean needn't be the difference of the mean levels. A carrier counts as spread if under about half of it lies in a sphere of 15 atoms' volume. So small a cell can't hold a shallow, hydrogen-like state. A state with no unpaired electron is spin-restricted. Each method has its own state of each charge, which is the lowest that it found, except that one with a spread carrier has to be 0.7 eV lower to count, and one with a carrier trapped elsewhere 0.5 eV. Charges that weren't tried can be lower, as the film itself can trap further carriers. A bond is any contact within 0.45 Å of the covalent radii's sum that no third atom bridges at over 80°. Formation energies have the Fermi level at the method's own valence edge, and exchange atoms with H₂ molecules and O₂ molecules. They leave out what the glass itself gained, where undoing the defect shows a gain. An atom's spin or share is that in its Voronoi cell.", "charges_tried": ["+1", "0", "−1"], "site": "6 of 6", "place_angstrom": [6.23, 6.52, 7.42], "bonds_of_the_O_that_was_there_in_r2scan": "Al at 1.83, Al at 1.85, Hf at 2.06 Å", "the_host_cells_atoms_by_number_of_bonds_in_r2scan": {"Al": {"4": 12, "5": 16}, "Hf": {"5": 1, "6": 6, "7": 6, "8": 1}, "O": {"2": 1, "3": 59, "4": 10}}, "structure_before_relaxing_made_from_the_r2scan_host": {"lattice_angstrom": [[10.791, 0.1, -0.042], [0.098, 10.955, 0.252], [-0.041, 0.252, 10.757]], "positions_angstrom": {"Al1": [6.26, 1.24, 0.0], "Al2": [2.2, 8.17, 2.0], "Al3": [8.25, 2.68, 8.55], "Al4": [1.73, 4.39, 8.65], "Al5": [5.03, 7.85, 1.93], "Al6": [6.22, 3.87, 6.17], "Al7": [8.32, 8.06, 10.44], "Al8": [5.21, 2.36, 2.54], "Al9": [2.79, 6.66, 9.93], "Al10": [5.79, 10.55, 2.61], "Al11": [7.37, 8.32, 4.0], "Al12": [9.44, 3.88, 0.47], "Al13": [7.8, 1.38, 5.52], "Al14": [8.97, 5.98, 2.09], "Al15": [10.79, 7.15, 8.44], "Al16": [3.87, 10.4, 11.01], "Al17": [1.21, 5.73, 1.28], "Al18": [8.58, 11.52, 2.58], "Al19": [5.78, 8.23, 9.68], "Al20": [8.44, 5.61, 4.8], "Al21": [10.71, 4.69, 6.47], "Al22": [3.26, 4.06, 3.18], "Al23": [4.01, 8.1, 4.74], "Al24": [6.09, 8.08, 6.47], "Al25": [4.8, 5.66, 8.22], "Al26": [1.66, 9.48, 9.8], "Al27": [0.92, 7.46, 5.62], "Al28": [5.47, 5.59, 3.84], "Hf29": [10.23, 8.89, 2.64], "Hf30": [9.37, 9.44, 5.95], "Hf31": [7.17, 10.64, 8.34], "Hf32": [10.33, 0.57, 7.71], "Hf33": [10.05, 2.88, 3.55], "Hf34": [2.32, 0.38, 2.7], "Hf35": [3.43, 1.25, 8.37], "Hf36": [2.83, 5.14, 5.9], "Hf37": [5.97, 4.76, 0.58], "Hf38": [10.67, 1.09, 0.13], "Hf39": [4.91, 0.54, 5.57], "Hf40": [1.71, 1.91, 5.59], "Hf41": [2.41, 3.09, 0.57], "Hf42": [7.77, 5.65, 8.47], "O43": [0.86, 5.72, 5.5], "O44": [2.72, 6.77, 0.94], "O45": [7.21, 1.45, 9.35], "O46": [5.57, 7.2, 4.8], "O47": [9.09, 5.53, 6.43], "O48": [10.81, 8.14, 6.98], "O49": [5.6, 0.9, 3.52], "O50": [2.68, 7.49, 5.71], "O51": [5.9, 4.79, 9.34], "O52": [7.29, 10.73, 6.12], "O53": [8.58, 4.13, 9.64], "O54": [1.34, 9.62, 2.91], "O55": [8.56, 1.6, 7.09], "O56": [5.67, 6.25, 2.12], "O57": [6.11, 2.66, 1.03], "O58": [10.48, 11.08, 5.95], "O59": [9.45, 4.78, 3.56], "O60": [13.15, 9.38, 0.61], "O61": [-0.23, 8.3, 4.61], "O62": [5.24, 0.49, 7.6], "O63": [3.12, 10.33, 9.27], "O64": [3.43, 2.3, 2.33], "O65": [1.74, 5.21, 10.32], "O66": [4.63, 0.95, 10.21], "O67": [6.18, 8.89, 2.85], "O68": [10.48, 3.11, 5.49], "O69": [4.88, 9.38, 5.66], "O70": [2.99, 0.43, 4.6], "O71": [7.94, 4.74, 1.31], "O72": [0.72, 7.22, 2.28], "O73": [6.04, 8.93, 8.05], "O74": [3.65, 8.19, 3.02], "O75": [0.9, 1.64, 3.52], "O76": [6.84, 4.92, 4.86], "O77": [8.54, 1.55, 3.9], "O78": [2.66, 2.94, 9.29], "O79": [6.27, 2.23, 5.59], "O80": [9.27, 2.2, 1.54], "O81": [0.21, 5.32, 8.19], "O82": [8.55, 9.76, 3.69], "O83": [9.18, 7.19, 9.13], "O84": [7.08, 11.22, 1.61], "O85": [5.12, 3.91, 3.25], "O86": [10.29, 5.37, 1.04], "O87": [3.62, 1.88, 6.47], "O88": [7.38, 3.86, 7.48], "O89": [9.89, 10.69, 1.68], "O90": [5.02, 8.71, 0.38], "O91": [1.57, 3.71, 6.96], "O92": [3.66, 5.63, 4.08], "O93": [1.4, 7.78, 9.37], "O94": [8.26, 6.88, 3.54], "O95": [2.59, 3.49, 4.71], "O96": [9.1, 9.95, 7.92], "O97": [0.3, 10.55, 9.79], "O98": [7.71, 8.2, 5.74], "O99": [4.42, 7.06, 9.39], "O100": [9.05, 7.74, 1.29], "O101": [0.27, 3.23, 10.95], "O102": [1.8, 1.01, 0.75], "O103": [1.81, 4.34, 2.19], "O104": [6.94, 6.92, 10.24], "O105": [2.96, 5.63, 8.12], "O106": [7.37, 9.47, 10.03], "O107": [9.83, 1.94, 9.12], "O108": [1.49, 0.99, 7.46], "O109": [4.17, 10.64, 2.01], "O110": [4.07, 4.28, 0.65], "O111": [4.7, 4.6, 6.67], "H112": [6.23, 6.52, 7.42]}}, "gap_in_hse06_ev": 5.51, "gap_in_r2scan_ev": 4.44, "levels": [{"charges": "+1/0", "above_valence_edge_in_hse06_ev": 4.76, "below_conduction_edge_in_hse06_ev": 0.75, "above_valence_edge_in_r2scan_ev": 3.88, "notes_on_hse06": ["Here the spin changes on the atoms beside the H, and hardly on the H itself."]}, {"charges": "0/−1", "above_valence_edge_in_hse06_ev": 3.86, "below_conduction_edge_in_hse06_ev": 1.65, "above_valence_edge_in_r2scan_ev": 3.14, "notes_on_hse06": ["Here the spin changes on the atoms beside the H, and hardly on the H itself."]}, {"charges": "+1/−1", "above_valence_edge_in_hse06_ev": 4.31, "below_conduction_edge_in_hse06_ev": 1.2, "above_valence_edge_in_r2scan_ev": 3.51}], "vertical_levels": [{"from_charge": "0", "to_charge": "+1", "above_valence_edge_in_hse06_ev": 2.85, "below_conduction_edge_in_hse06_ev": 2.65}, {"from_charge": "0", "to_charge": "−1", "above_valence_edge_in_hse06_ev": 5.84, "below_conduction_edge_in_hse06_ev": -0.33, "notes_on_hse06": ["Here it lies within the conduction band."]}, {"from_charge": "−1", "to_charge": "0", "above_valence_edge_in_hse06_ev": 2.03, "below_conduction_edge_in_hse06_ev": 3.48}], "u_by_charge_in_hse06_ev": {"0": -0.9}, "states_in_hse06": [{"charge": "+1", "unpaired_electrons": 0, "lowest_of_the_charges_tried_at_fermi_levels": "below 4.31 eV", "formation_energy_in_hse06_ev": 1.52, "formation_energy_in_r2scan_ev": 2.58, "correction_included_in_hse06_ev": 0.07, "bonds_of_the_added_H": "Al at 1.84, Hf at 2.01 Å", "unpaired_electrons_tried_in_either_method": [0], "starts": {"HSE06": 1, "r²SCAN": 9}, "largest_force_ev_per_angstrom": 0.006, "relaxed_positions_of_atoms_that_moved_over_0.15_angstrom": {"Al11": [7.55, 8.39, 3.82], "Al24": [6.05, 8.39, 6.23], "O46": [5.39, 7.16, 5.04], "O55": [8.46, 1.5, 7.13], "O69": [4.79, 9.49, 5.53], "O73": [6.11, 8.79, 7.93], "O98": [7.68, 8.21, 5.58], "H112": [6.31, 6.36, 7.54]}}, {"charge": "0", "unpaired_electrons": 1, "carriers": "on or beside the defect", "formation_energy_in_hse06_ev": 6.28, "formation_energy_in_r2scan_ev": 6.46, "bonds_of_the_added_H": "Al at 1.90, Hf at 2.01 Å", "atoms_with_most_spin": [{"atom": "Al24", "spin": 0.26, "from_the_added_atom_angstrom": 2.0, "bonds": "O at 1.77, O at 1.82, O at 1.89, O at 2.04 Å"}, {"atom": "Al25", "spin": 0.15, "from_the_added_atom_angstrom": 1.9, "bonds": "O at 1.81, O at 1.84, O at 1.85, O at 1.86, H at 1.90 Å"}, {"atom": "H112", "spin": 0.12}], "unpaired_electrons_tried_in_either_method": [1], "starts": {"HSE06": 1, "r²SCAN": 11}, "largest_force_ev_per_angstrom": 0.027, "relaxed_positions_of_atoms_that_moved_over_0.15_angstrom": {"Al24": [5.93, 8.09, 6.45], "Hf42": [7.9, 5.6, 8.54], "O46": [5.67, 7.25, 4.61], "H112": [6.45, 6.4, 7.4]}}, {"charge": "−1", "unpaired_electrons": 0, "carriers": "on or beside the defect", "lowest_of_the_charges_tried_at_fermi_levels": "above 4.31 eV", "formation_energy_in_hse06_ev": 10.13, "formation_energy_in_r2scan_ev": 9.6, "correction_included_in_hse06_ev": 0.15, "bonds_of_the_added_H": "Al at 1.79, Al at 1.86, Hf at 2.50 Å", "shortest_new_or_shortened_unbridged_contacts_between_the_films_cations": ["Al24–Hf42 at 3.05 Å"], "other_minima": [{"uncorrected_energy_over_this_in_hse06_ev": 0.96, "unpaired_electrons": 2, "carriers": "some trapped elsewhere in the film"}], "unpaired_electrons_tried_in_either_method": [0, 2], "starts": {"HSE06": 2, "r²SCAN": 17}, "largest_force_ev_per_angstrom": 0.011, "relaxed_positions_of_atoms_that_moved_over_0.15_angstrom": {"Al6": [6.37, 3.92, 6.21], "Al8": [5.2, 2.43, 2.41], "Al10": [5.66, 10.51, 2.98], "Al21": [10.82, 4.8, 6.4], "Al23": [4.13, 8.32, 4.61], "Al24": [6.29, 7.41, 6.67], "Al27": [1.06, 7.66, 5.63], "Hf31": [7.1, 10.54, 8.24], "Hf36": [3.0, 5.09, 6.01], "Hf39": [4.89, 0.74, 5.48], "O43": [1.11, 5.9, 5.64], "O46": [5.67, 7.33, 4.75], "O47": [9.21, 5.59, 6.33], "O49": [5.6, 1.16, 3.51], "O50": [2.7, 8.11, 5.52], "O62": [5.15, 0.33, 7.48], "O67": [6.31, 8.88, 2.68], "O69": [5.03, 9.87, 4.7], "O70": [2.94, 0.59, 4.62], "O73": [6.06, 8.74, 7.91], "O74": [3.73, 8.13, 2.9], "O84": [6.97, 11.23, 1.75], "O85": [5.12, 4.01, 3.09], "O88": [7.57, 3.87, 7.47], "O98": [7.76, 8.06, 5.79], "O105": [3.0, 5.52, 8.21], "O110": [4.04, 4.3, 0.46], "O111": [4.83, 4.49, 6.75], "H112": [4.51, 6.89, 6.84]}}]}